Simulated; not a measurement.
{"formula": "Ta2NiS5", "space_group": "Cmcm", "property": "relaxed structure and ground state", "method": {"name": "r²SCAN+D4", "program": "dft", "in_general": "The crystal is relaxed with density functional theory in a plane-wave PAW code, using r²SCAN+D4, with spin. That is r²SCAN, a meta-GGA functional, with the D4 correction for dispersion forces. DFT starts from a learned potential's guess (PET-MAD or PET-OMat) where that lies near the starting structure, and from the starting structure too where the guess goes far. A few collinear magnetic orders are tried wherever a moment survives, and the relaxation keeps the starting symmetry unless such an order lowers it. All this is at 0 K, for perfectly ordered crystals, without zero-point energy, spin–orbit coupling or a Hubbard U. D4 adds an attraction between pairs of atoms, whose strength goes by their elements, their numbers of neighbours and their estimated charges, and a term for triples. For many elements the pairs' strength can change abruptly with the number of neighbours, which put steps of up to 40 meV per atom in the energies of their measured crystals as we scaled the cells. Such steps turned up with Be, Na, Mg, K, Ca, Cr, Mn, Fe, Co, Ni, Rb, Sr, Tc, Ru, Pd, In, Sn, Cs, Ba, Eu, Re, Os, Tl and Pb, though seldom with some of them. Smaller ones, of up to about 7 meV per atom, also turned up with some of the other elements, most often Mo and W."}, "notes": ["The dispersion term of r²SCAN+D4 can change abruptly with an atom's number of neighbours. As we scaled measured crystals' cells, this put steps of up to 12 meV per atom in the energies of some with Ni. We didn't check this crystal or its elements' references for such a step. One could make its cell and energy wrong."], "structure": {"cell": {"a": 3.421, "b": 12.334, "c": 15.128}, "sites": [["Ni", "4c", 0, 0.2001, 0.25], ["Ta", "8f", 0, 0.2777, 0.6093], ["S", "4c", 0, 0.818, 0.25], ["S", "8f", 0, 0.0876, 0.1366], ["S", "8f", 0, 0.3498, 0.0494]], "relaxed_in": "r²SCAN+D4", "starting_structure": "a calculated one from the Materials Project", "before_relaxation": {"space_group": "Cmcm", "cell": {"a": 3.43, "b": 12.67, "c": 15.162}, "sites": [["Ni", "4c", 0, 0.1992, 0.25], ["Ta", "8f", 0, 0.2782, 0.609], ["S", "4c", 0, 0.8138, 0.25], ["S", "8f", 0, 0.0904, 0.1361], ["S", "8f", 0, 0.3467, 0.0501]]}}, "values": {"volume_Å3_per_atom": 19.95, "density_g_per_cm3": 6.04, "formation_energy_eV_per_atom": -1.075, "band_gap_eV": 0.0, "magnetic_order": "none"}, "notes_on_the_results": {"notes": ["Relaxed Ta₂NiS₅: space group Cmcm, 16 atoms in the primitive cell, 19.95 Å³ per atom, 6.04 g/cm³", "Neighbours: Ni has 4 S (2 at 2.21 and 2 at 2.25 Å) and 4 Ta at 2.74 Å [NiS₄ tetrahedron, angles 99 to 114°]. Ta has 6 S at 2.42 to 2.56 Å and 2 Ni at 2.74 Å [TaS₆ octahedron, angles 83 to 101°]. S1 has 2 Ni at 2.25 Å and 2 Ta at 2.43 Å. S2 has 1 Ni at 2.21 Å and 2 Ta at 2.42 Å. S3 has 3 Ta (2 at 2.49 and 1 at 2.56 Å). The shortest Ni–Ni distance is 3.42 Å and Ta–Ta 3.42 Å.", "The strongest bonds, judged by their lengths, form layers, and the shortest contact between those is S–S at 3.64 Å.", "Formation energy: −1.075 eV per atom, from ferromagnetic fcc Ni (space group Fm-3m), bcc Ta (space group Im-3m) and orthorhombic S₈ (space group Fddd).", "Magnetism: no moments. No lower state came from starting with parallel or opposed spins.", "Band gap (r²SCAN+D4): none, or under 0.05 eV, as the valence and conduction bands touch or nearly do. They are at most 0.01 eV apart, and the search goes no further. The density of states at the Fermi level, averaged over about 0.1 eV, is 0.09 per eV per atom."]}, "run_times": {"this_calculation": ["r²SCAN+D4 single point, 3 runs (16 atoms): from 14 s (120 k-points, light settings) to 16 s (180 k-points, light settings) on 4 vCPUs (AMD EPYC), summing to 46 s.", "r²SCAN+D4 single point, 7 runs (spin-polarised, light settings): from 7 s (16 atoms, 120 k-points) to 40 s (32 atoms, 90 k-points) on 16 vCPUs, summing to 2.2 min.", "r²SCAN+D4 relaxation, 3 runs (16 atoms): from 10 s (324 k-points, 2 steps) to 28 s (225 k-points, 9 steps) on 16 vCPUs, summing to 50 s.", "r²SCAN+D4 single point with band energies, 3 runs (16 atoms, 160 k-points): from 7 s (bands at 11 k-points) to 22 s (bands at 430 k-points) on 16 vCPUs (AMD EPYC), summing to 42 s.", "Together these used 63 vCPU-minutes."]}}